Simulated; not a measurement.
{"formula": "Mg14ZnGa", "space_group": "Amm2", "property": "relaxed structure and formation energy", "method": {"name": "r²SCAN", "program": "dft", "known_error": "On alloys and other crystals with few anions or none in our tests, it missed measured formation enthalpies by 0.05 eV per atom and volumes by 1.5% on average. Its competing phases and elements may have used any of our builds. Put on one zero, their energies agreed within 0.13 meV per atom in nine of ten, but about one magnetic run in fifty ended in another state."}, "notes": ["A learned potential took the relaxation's first steps, and DFT finished it. No distortion of lower symmetry was looked for, except any that an order of spins or orbitals brings, so the crystal may be unstable against one.", "The hull is built from a list of measured and predicted phases of these elements, in the same method. Most of those were relaxed by a learned potential and then loosely by DFT, which in a few left the potential's cell as it was.", "The states at the Fermi level are averaged over about 0.1 eV.", "A label such as Mg1 counts that element's sites, in the structure's order.", "The formation energy is relative to hcp Mg, hcp Zn and α-Ga.", "The relaxed crystal is itself among the listed phases, one from the Materials Project."], "caution": "Some of these results are doubtful; see the notes after them.", "structure": {"cell": {"a": 10.015, "b": 6.351, "c": 10.766}, "sites": [["Mg", "2a", 0, 0, 0], ["Mg", "2a", 0, 0, 0.5001], ["Mg", "4c", 0.2517, 0, 0.1699], ["Mg", "4c", 0.2527, 0, 0.6694], ["Mg", "4d", 0, 0.2499, 0.7532], ["Mg", "4e", 0.5, 0.2499, 0.7443], ["Mg", "8f", 0.2656, 0.2487, 0.4234], ["Zn", "2b", 0.5, 0, 0.5045], ["Ga", "2b", 0.5, 0, 0.0031]], "relaxed_in": "r²SCAN", "before_relaxation": {"source": "a calculated one from the Alexandria database", "space_group": "Amm2", "cell": {"a": 10.053, "b": 6.402, "c": 10.835}, "sites": [["Mg", "2a", 0, 0, 0], ["Mg", "2a", 0, 0, 0.5003], ["Mg", "4c", 0.2523, 0, 0.1701], ["Mg", "4c", 0.2537, 0, 0.6698], ["Mg", "4d", 0, 0.2497, 0.753], ["Mg", "4e", 0.5, 0.2498, 0.7457], ["Mg", "8f", 0.265, 0.2488, 0.4237], ["Zn", "2b", 0.5, 0, 0.5063], ["Ga", "2b", 0.5, 0, 0.0043]]}}, "values": {"formation_energy_eV_per_atom": -0.008, "energy_above_hull_meV_per_atom": 39, "cohesive_energy_eV_per_atom": 1.77, "band_gap_eV": 0.0, "states_at_fermi_level_per_eV_per_atom": 0.35, "unenhanced_sommerfeld_coefficient_mJ_per_K2_per_mol_of_atoms": 0.83, "density_g_per_cm3": 2.31, "volume_Å3_per_atom": 21.4, "magnetic_order": "none", "dimensions_of_bonding": 3, "is_polar": true, "nearest_neighbours_Å": {"Mg–Zn": 2.96, "Mg–Ga": 2.97, "Mg–Mg": 3.04}, "neighbours": {"Mg1, Mg2 and Mg5": "12 Mg at 3.09 to 3.23 Å [anticuboctahedron]", "Mg3": "11 Mg at 3.06 to 3.18 Å and 1 Ga at 3.07 Å [anticuboctahedron]", "Mg4": "1 Zn at 3.05 Å and 11 Mg at 3.05 to 3.18 Å [anticuboctahedron]", "Mg6": "2 Zn at 3.03 and 3.22 Å, 8 Mg at 3.04 to 3.18 Å and 2 Ga at 3.04 and 3.21 Å [anticuboctahedron]", "Mg7": "1 Zn at 2.96 Å, 1 Ga at 2.97 Å and 10 Mg at 3.04 to 3.23 Å [anticuboctahedron]", "Zn": "10 Mg at 2.96 to 3.22 Å and 2 Ga at 3.18 Å [anticuboctahedron]", "Ga": "10 Mg at 2.97 to 3.21 Å and 2 Zn at 3.18 Å [anticuboctahedron]"}, "lowest_mixture_of_other_formulas": [{"formula": "Mg", "share_of_atoms": 0.688}, {"formula": "Mg5Ga2", "space_group": "Ibam", "share_of_atoms": 0.219, "formation_energy_eV_per_atom": -0.142, "structure_is_from": "the Materials Project"}, {"formula": "MgZn2", "space_group": "P6_3/mmc", "share_of_atoms": 0.094, "formation_energy_eV_per_atom": -0.165, "structure_is_from": "the Materials Project"}], "energy_above_that_mixture_meV_per_atom": 39}, "notes_on_the_results": {"notes": ["Another structure of this formula, one from the Materials Project in space group P-6m2, lies 1 meV per atom below the crystal, which counts as a tie, and has nearly the same volume.", "No moments survive from a start with parallel spins."]}, "run_times": {"relaxation_and_ground_state": ["The learned potential PET-MAD, first guess at the structure, which DFT may not use (16 atoms): 9 s on 4 vCPUs (AMD EPYC).", "r²SCAN single point, 2 runs (16 atoms): 21 s (108 k-points, light settings) and 33 s (32 k-points, spin-polarised) on 4 vCPUs (AMD EPYC).", "r²SCAN single point, 2 runs (16 atoms): 13 s (108 k-points, spin-polarised, light settings) and 21 s (640 k-points) on 16 vCPUs (AMD EPYC).", "r²SCAN relaxation, 2 runs (16 atoms): 18 s (120 k-points, 5 steps) and 24 s (640 k-points, 4 steps) on 16 vCPUs (AMD EPYC).", "r²SCAN single point with band energies (16 atoms, 144 k-points, bands at 126 k-points): 25 s on 16 vCPUs (AMD EPYC).", "Together these used 31 vCPU-minutes."]}}